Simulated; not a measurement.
{"formula": "NaTmBr4", "space_group": "P2/m", "property": "effective masses", "method": {"name": "r²SCAN+rVV10 without spin–orbit coupling or phonons, as the bare bands' conductivity masses, averaged over each edge's carriers at 300 K", "program": "Our DFT code and BoltzTraP2 26.3.1", "known_error": "We have no test with 4f electrons in the core, and in our tests against HSE06 with spin–orbit coupling, r²SCAN's mean masses were 8% off for the electrons of 12 semiconductors and 13% off for the holes of nine, which were mostly too light."}, "notes": ["The layers lie in the bc plane.", "A carrier's mass is the harmonic mean over directions.", "The distance to the next band is the least at one k-point, among the states within 0.1 eV of the edge.", "Real 4f levels, which are left out, can lie within the gap, and then take the place of a band edge.", "The remaining notes are on the crystal's structure and ground state.", "Tm is calculated as trivalent, with its 4f electrons held in the core, so their moment and levels are left out. Its PAW file is pslibrary's, regenerated with an added f projector that was set by agreement with VASP.", "Tm's empty 4f level may really lie below the conduction band, and narrow the gap.", "The gap in r²SCAN+rVV10 is usually too narrow, unless a real 4f level lies inside it."], "structure": {"cell": {"a": 6.255, "b": 4.077, "c": 7.218, "beta": 90.51}, "sites": [["Na", "1a", 0, 0, 0], ["Tm", "1f", 0, 0.5, 0.5], ["Br", "2m", 0.2511, 0, 0.652], ["Br", "2n", 0.2449, 0.5, 0.1921]], "relaxed_in": "r²SCAN+rVV10", "starting_structure": "a calculated one from the Alexandria database"}, "values": {"electron_mass_mₑ": 1.0, "electron_masses_by_direction_mₑ": {"along b": 0.35, "at 6° from the normal to the bc plane": 7.6, "at 6° from c": 30}, "electron_mass_within_layers_mₑ": 0.7, "electron_density_of_states_mass_mₑ": 2.8, "effective_density_of_conduction_states_at_300_K_per_cm3": 1.2e+20, "conduction_bottom_at": "Γ", "distance_to_the_next_conduction_band_eV": 1.43, "hole_mass_mₑ": 2.0, "hole_masses_by_direction_mₑ": {"along a": 1.4, "along b": 1.6, "normal to the ab plane": 6.6}, "hole_mass_within_layers_mₑ": 2.5, "hole_density_of_states_mass_mₑ": 3.0, "effective_density_of_valence_states_at_300_K_per_cm3": 1.3e+20, "valence_top_at": "Γ", "distance_to_the_next_valence_band_eV": 0.0}, "ground_state": {"method": "r²SCAN+rVV10", "program": "our DFT code", "energy_above_hull_meV_per_atom": 18, "magnetic_order_without_4f_moments": "none"}, "run_times": {"this_property": ["Our DFT code, r²SCAN+rVV10 single point with band energies (6 atoms, 48 k-points, bands at 84 k-points): 13 s on 4 vCPUs (Intel Xeon).", "Our DFT code, r²SCAN+rVV10 single point with band energies, 4 runs (6 atoms, 48 k-points): from 6 s (bands at 283 k-points) to 9 s (bands at 320 k-points) on 16 vCPUs (Intel Xeon), summing to 28 s.", "BoltzTraP2, band interpolation and Boltzmann transport (6 atoms, 6 bands, 597 irreducible k-points): 8 s on 4 vCPUs (AMD EPYC).", "Together these used 8.9 vCPU-minutes."]}}